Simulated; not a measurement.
{"formula": "La2NiRh4P3", "space_group": "P-4m2", "property": "magnetic moments under pressure", "method": {"name": "r²SCAN, from cells of slightly less and more volume with the shape and atoms relaxed, at 0 K", "program": "dft", "known_error": "In our tests of r²SCAN on three strongly magnetic metals, the net moment's fall with pressure was within 12% of the measured one in two of them, but three times too small in YFe₂, and in 29 crystals whose d ln m/d ln V was 1 or more, another meta-GGA found no magnetic order in half, and typically differed by a factor of two in the rest."}, "notes": ["The remaining notes are on the crystal's structure and ground state.", "r²SCAN can give a metal moments that are too large, or that the real one lacks, and can choose the wrong order."], "caution": "Some of these results are doubtful; see the notes after them.", "structure": {"cell": {"a": 4.15, "c": 9.771}, "sites": [["La", "2g", 0, 0.5, 0.2415], ["Ni", "1a", 0, 0, 0], ["Rh", "1c", 0.5, 0.5, 0.5], ["Rh", "1d", 0, 0, 0.5], ["Rh", "2g", 0, 0.5, 0.8756], ["P", "1b", 0.5, 0.5, 0], ["P", "2g", 0, 0.5, 0.6353]], "relaxed_in": "r²SCAN", "starting_structure": "a calculated one from the Alexandria database"}, "values": {"log_moment_slope_with_log_volume": null, "hydrostatic_bulk_modulus_GPa": 161}, "ground_state": {"method": "r²SCAN", "program": "dft", "energy_above_hull_meV_per_atom": 66, "magnetic_order": "ferromagnetic", "kind_of_order_is_decided_in_this_method": false}, "notes_on_the_results": {"notes": ["With 2% less and more volume (steps of 0.02 in ln V), and the shape and atoms relaxed, in the same magnetic order, the pressure changes by +3.39 and −3.06 GPa, which is a bulk modulus of 161 GPa. Each 1% of volume changes a by 0.38% and c by 0.25%.", "The integral of the spin density's size, which is 0.13 μB per atom, changes by −8.84% when squeezed and by +14.83% when stretched. Those make no single slope, as where the spin state changes. The squeezed side alone gives a d ln m/d ln V of 4.42 and the stretched side 7.41, and neither counts as a result.", "The remaining notes are on the crystal's structure and ground state.", "The magnetic order is undecided, since the lowest states are too close to rank with confidence."]}, "run_times": {"this_property": ["r²SCAN relaxation in a fixed cell, 7 runs (10 atoms, 576 k-points, spin-polarised): from 25 s to 1.7 min (both of those: 4 steps) on 16 vCPUs, summing to 8.0 min."]}}